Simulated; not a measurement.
{"formula": "Pd5Au6", "space_group": "Cmmm", "property": "electric field gradients and quadrupole couplings", "method": {"name": "r²SCAN", "program": "our DFT code", "known_error": "These runs use's own PAW data, which differ from the ground state's."}, "notes": ["The gradients are for atoms at rest. Vzz is the tensor's principal value of largest size. A coupling is the size of eQVzz/h, for the isotope's tabulated quadrupole moment Q (Stone, IAEA, INDC(NDS)-0833, 2021). A site's number counts its element's sites in the structure's order.", "Spin–orbit coupling is left out, which can move the gradients at and beside Au. In our tests it moved some heavy elements' by next to nothing, and Bi's in Bi₂Se₃ by over half."], "caution": "Some of these results are doubtful; see the notes after them.", "structure": {"cell": {"a": 4.474, "b": 13.413, "c": 6.298}, "sites": [["Pd", "2a", 0, 0, 0], ["Pd", "4i", 0, 0.3327, 0], ["Pd", "4j", 0, 0.3286, 0.5], ["Au", "4l", 0, 0.5, 0.2663], ["Au", "8n", 0, 0.159, 0.2576]], "relaxed_in": "r²SCAN", "starting_structure": "a calculated one from the Alexandria database"}, "values": {"sites": {"Pd1": {"Vzz_1e21_V_per_m2": 1.36, "asymmetry": 0.81, "isotope": "105Pd", "quadrupole_coupling_size_MHz": 21.6, "highest_NQR_line_MHz": 5.91}, "Pd2": {"Vzz_1e21_V_per_m2": 0.5, "asymmetry": 1.0, "isotope": "105Pd", "quadrupole_coupling_size_MHz": 8.03, "highest_NQR_line_MHz": 2.12}, "Pd3": {"Vzz_1e21_V_per_m2": -0.7, "asymmetry": 0.28, "isotope": "105Pd", "quadrupole_coupling_size_MHz": 11.2, "highest_NQR_line_MHz": 3.31}, "Au1": {"Vzz_1e21_V_per_m2": -6.75, "asymmetry": 0.88, "Vzz_axis": "along b", "isotope": "197Au", "quadrupole_coupling_size_MHz": 89.2, "highest_NQR_line_MHz": 50.0}, "Au2": {"Vzz_1e21_V_per_m2": 6.45, "asymmetry": 0.12, "Vzz_axis": "towards a neighbouring Pd", "isotope": "197Au", "quadrupole_coupling_size_MHz": 85.3, "highest_NQR_line_MHz": 42.8}}}, "ground_state": {"method": "r²SCAN", "program": "our DFT code", "energy_above_hull_meV_per_atom": 97, "magnetic_order": "none"}, "notes_on_the_results": {"notes": ["By Löwdin's projections in our DFT code, Au1's d orbitals hold 9.76 electrons, and dxy + dx²−y² − (dxz + dyz)/2 − dz² is +0.03, with z along the axis of Vzz; Au2's d orbitals hold 9.74 electrons, and dxy + dx²−y² − (dxz + dyz)/2 − dz² is −0.05, with z along the axis of Vzz. These counts move charge from anions to cations, so they compare only between sites with like neighbours, and to about 0.03 electron. A positive imbalance makes Vzz more positive, but uneven p orbitals, which aren't counted, often outweigh it.", "The gradient at Pd1, Pd2 and Pd3 is what is left of large parts that cancel. In our repeats of gradients over 0.3 × 10²¹ V/m² that passed our other checks, our DFT code's and VASP's sizes differed by over a quarter at 3 of 36 sites of Pd.", "The gradient at Au1 and Au2 is less sure than the known error says. Those of linear gold(I) were 11 to 38% too small, and those of square-planar gold(III) up to 1.9 mm/s off, most of all where the measured one is near zero.", "At Pd1, Pd2 and Pd3, a coarser mesh of k-points may change the gradient by up to a quarter, or by 0.04 × 10²¹ V/m² where it is small.", "Where the asymmetry is near 1, Vzz's sign and axis say little."]}, "run_times": {"this_property": ["Our DFT code, r²SCAN single point with electric field gradients (11 atoms, 960 k-points): 87 s on 4 vCPUs (Intel Xeon).", "Our DFT code, r²SCAN single point with electric field gradients on a coarser k-mesh as a check (11 atoms, 480 k-points): 90 s on 4 vCPUs (Intel Xeon).", "Our DFT code, r²SCAN single point (11 atoms, 480 k-points): 87 s on 4 vCPUs (Intel Xeon).", "Together these used 18 vCPU-minutes."]}}